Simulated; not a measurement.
{"formula": "Ti2Ni2Ga", "space_group": "Immm", "property": "electric field gradients and quadrupole couplings", "method": {"name": "r²SCAN", "program": "our DFT code", "known_error": "In our tests on 74 crystals, 83 quadrupole couplings of various elements lay typically 10% from the measured ones, and within 25% four times in five, though small ones can be far off."}, "notes": ["The gradients are for atoms at rest. Vzz is the tensor's principal value of largest size. A coupling is the size of eQVzz/h, for the isotope's tabulated quadrupole moment Q (Stone, IAEA, INDC(NDS)-0833, 2021).", "The gradient at Ni is less sure than the known error says. In our repeats of gradients over 0.3 × 10²¹ V/m² that passed our other checks, our DFT code's and VASP's sizes differed by over a quarter at 17 of 48 sites of Ni and 12 of 44 of Ir, against 4% of all others."], "caution": "Some of these results are doubtful; see the notes after them.", "structure": {"cell": {"a": 3.964, "b": 4.914, "c": 7.093}, "sites": [["Ti", "4i", 0, 0, 0.2968], ["Ni", "4g", 0, 0.2678, 0], ["Ga", "2b", 0, 0.5, 0.5]], "relaxed_in": "r²SCAN", "starting_structure": "a calculated one from the Alexandria database"}, "values": {"sites": {"Ti": {"Vzz_1e21_V_per_m2": -0.6, "asymmetry": 0.16, "isotope": "49Ti", "quadrupole_coupling_size_MHz": 3.6, "highest_NQR_line_MHz": 0.77}, "Ni": {"Vzz_1e21_V_per_m2": -4.9, "asymmetry": 0.95, "isotope": "61Ni", "quadrupole_coupling_size_MHz": 19.2, "highest_NQR_line_MHz": 11.0}, "Ga": {"Vzz_1e21_V_per_m2": 8.45, "asymmetry": 0.51, "Vzz_axis": "along c", "isotope": "69Ga", "quadrupole_coupling_size_MHz": 34.9, "highest_NQR_line_MHz": 18.2}}}, "ground_state": {"method": "r²SCAN", "program": "our DFT code", "energy_above_hull_meV_per_atom": 75, "magnetic_order": "none"}, "notes_on_the_results": {"notes": ["By Löwdin's projections, Ga's p orbital along the axis of Vzz holds 0.97 electrons, and the two across it 1.02 each on average. These counts move charge from anions to cations, so they compare only between sites with like neighbours, and to about 0.03 electron. In our tests an imbalance of under 0.2 electron followed the gradient poorly.", "At Ti and Ni, a coarser mesh of k-points may change the gradient by up to a quarter, or by 0.04 × 10²¹ V/m² where it is small.", "Where the asymmetry is near 1, Vzz's sign and axis say little.", "The remaining notes are on the crystal's structure and ground state.", "The crystal lies 75 meV per atom above another structure of this formula, one built by analogy with a form of Ti₂Ni₂In, in space group P4_2/mnm."]}, "run_times": {"this_property": ["Our DFT code, r²SCAN single point with electric field gradients (5 atoms, 6,912 k-points): 22 s on 16 vCPUs (Intel Xeon).", "Our DFT code, r²SCAN single point with electric field gradients (5 atoms, 3,072 k-points): 43 s on 4 vCPUs (Intel Xeon).", "Our DFT code, r²SCAN single point (5 atoms, 1,280 k-points): 37 s on 4 vCPUs (Intel Xeon).", "Together these used 11 vCPU-minutes."]}}